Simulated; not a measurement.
{"reaction": "Sc(OMe)3 + NH3 → Sc(NH2)(OMe)2 + MeOH", "what": "Exchange of OMe in trimethoxoscandium with NH3, in the gas", "ligands": {"OMe": "methoxo", "NH2": "amido"}, "about": "Each species is calculated as one uncharged molecule in vacuum, in its lowest form found, whatever its form in a real solid, liquid or vapour. Molecules are chosen to fill series, and some have never been made.", "series": ["Exchange of OMe in M(OMe)3 with NH3, in the gas", "Exchange of X in ScX3 with NH3, in the gas"], "method": {"program": "The DFT code, in Gaussian basis sets, with all electrons and scalar relativity (X2C).", "structures": "Shapes, conformers and spins were searched with the learned potential OrbMol-v2. The lowest few of each spin were then relaxed in PBE0-D3(BJ), which also gave the harmonic vibrations. That used x2c-TZVPPall on C and H, and the energies' basis on other atoms.", "energies": "Single points on those structures, each with a search for lower electronic states, in x2c-TZVPPall (quadruple zeta from K on) with added diffuse functions, and with no counterpoise correction. Open shells are unrestricted, and so is a singlet where that lowers it. Each species has the spin that is lowest in ωB97M-V, which is the main method. ωB97M(2) is a double hybrid.", "CCSD(T)": "On restricted Hartree–Fock orbitals, in x2c-TZVPPall, plus MP2's change on going to x2c-QZVPPall with added diffuse functions. Hf to Hg instead have cc-pwCVTZ-PP and cc-pwCVQZ-PP, with core potentials. The valence is correlated, with any shells just under it, and the rest is frozen. It isn't extrapolated to a complete basis.", "thermal_terms": "An ideal gas at 1 bar, of rigid rotors with PBE0-D3(BJ)'s unscaled harmonic vibrations. The entropy of modes under about 100 cm⁻¹ is damped by Grimme's formula. Only one conformer counts, so entropies and free energies of floppy molecules are rough. All the methods share these terms, and the spin–orbit shift.", "charges_and_bond_orders": "Intrinsic charges and spin populations come from the DFT code's own form of intrinsic atomic orbitals, and bond orders are Wiberg–Mayer indices in similar orbitals.", "spin_orbit_coupling": "Only degenerate radicals' first-order lowering is counted, from their PBE0 orbitals, or for a free atom from the DFT code's built-in PBE atom."}, "check_against_measurements": "This reaction counts as unchecked, as the check had too few cases like it. On 30 measured exchange enthalpies (nearly all the mean, per ligand, of replacing all of a centre's halides, methyls or hydrides with HF or water), ωB97M-V is off by a mean of 5 kJ/mol (11%), and passes the marks that were set beforehand.", "check_of_the_search": "Of 139 random reactions that were searched again, with 2.5 times the effort and other random starts, 0 of 263 species and 2 of 32 saddles came out over 4 kJ/mol lower. The largest fall in a barrier was 41 kJ/mol (13%). The reaction enthalpies moved by a mean of 0.1 kJ/mol (0.04%). That leaves out 1 whose repeat hadn't ended.", "products_less_reactants": {"enthalpy_at_298_K_kJ_per_mol": {"ωB97M-V": 71.8, "PBE0-D3(BJ)": 72.3, "r²SCAN-D4": 75.8, "ωB97M(2)": 75.4, "CCSD(T)": 75.1}, "agreement": "The 5 values agree on its sign. They span 4 kJ/mol, or 5% of ωB97M-V's.", "its_parts_kJ_per_mol": {"ωB97M-V electronic energy": 73.6, "spin–orbit shift": 0.0, "PBE0-D3(BJ) zero-point energy": 1.1, "heating to 298 K": -2.9}, "PBE0-D3(BJ)_entropy_at_298_K_J_per_mol_K": 16, "ωB97M-V_Gibbs_energy_at_1_bar_kJ_per_mol": {"298 K": 67, "500 K": 62, "700 K": 55}, "D3(BJ)_dispersion's_part_of_PBE0's_value_kJ_per_mol": 0.4}, "barrier": {"path": "One step, in the reactant's spin, in which one molecule of the co-reactant binds to the centre, and passes a hydrogen to the leaving ligand's donor atom. No other mechanism was searched, and one may be faster. Any complex of the two reactants isn't calculated here. Where a Lewis acid meets a base such as NH3 or H2O, the barrier from their complex can be higher by 100 kJ/mol or more.", "search": "It's the lowest found in 32 tries with the learned potential OrbMol-v2, refined in PBE0-D3(BJ). Only the potential's own saddle, which lies close by, was followed downhill to both sides.", "check_against_measurements": "This kind of step is unchecked, as the check had no such case. A check on 9 measured activation energies (of β-hydride elimination from alkyls of B, Al and Ga, and of the decay of SiH4, Si2H6 and GeH4) missed its marks, as only 5 gave a saddle in PBE0. With ωB97M-V added for such saddles, 9 of the same cases give one, and ωB97M-V is off by a mean of 10 kJ/mol (6.3%), and most on Si2H6, whose saddle lies under its products. Its changes between like molecules are 83% off, and too few are clear for a verdict.", "notes": ["The saddle lies below the separate reactants, which first bind to each other.", "In enthalpy the saddle lies below the separate products, so parting those takes more than this barrier."], "from_the_separate_reactants_to_the_saddle_without_tunnelling": {"enthalpy_at_298_K_kJ_per_mol": {"ωB97M-V": -23.1, "PBE0-D3(BJ)": -29.1, "r²SCAN-D4": -28.8, "ωB97M(2)": -23.9, "CCSD(T)": -30.9}, "agreement": "The 5 values agree on its sign. They span 8 kJ/mol, or 34% of ωB97M-V's.", "its_parts_kJ_per_mol": {"ωB97M-V electronic energy": -16.8, "spin–orbit shift": 0.0, "PBE0-D3(BJ) zero-point energy": -0.9, "heating to 298 K": -5.3}, "PBE0-D3(BJ)_entropy_at_298_K_J_per_mol_K": -150, "ωB97M-V_Gibbs_energy_at_1_bar_kJ_per_mol": {"298 K": 22, "500 K": 52, "700 K": 82}, "D3(BJ)_dispersion's_part_of_PBE0's_value_kJ_per_mol": -9.2}, "saddle_in_PBE0-D3(BJ)": {"imaginary_wavenumber_cm⁻¹": 470, "breaking": [{"bond": "N–H", "length_Å": 1.473, "order": 0.33}, {"bond": "Sc–O", "length_Å": 2.146, "order": 0.36}], "forming": [{"bond": "O–H", "length_Å": 1.104, "order": 0.5}, {"bond": "Sc–N", "length_Å": 2.139, "order": 0.55}], "moving_hydrogen's_intrinsic_charge_e": 0.35, "centre's_intrinsic_charge_e": 1.4, "atoms_Å": "Sc 0.000 0.000 0.000; C -1.209 -2.456 -1.739; O -0.740 -1.352 -1.052; H -1.019 -2.362 -2.815; H -0.727 -3.379 -1.394; H -2.291 -2.576 -1.603; C 2.177 2.288 -0.923; O 0.974 1.573 -1.087; H 2.190 3.165 -1.575; H 3.017 1.645 -1.192; H 2.313 2.616 0.112; C 1.590 -0.972 2.645; O 0.955 -0.416 1.549; H 1.450 -2.060 2.683; H 1.202 -0.553 3.581; H 2.669 -0.777 2.617; N -1.139 1.804 0.158; H 0.083 2.039 -0.631; H -2.002 1.963 -0.346; H -1.198 2.331 1.019"}}, "rates": {"method": "Transition-state theory for this one path, with no tunnelling or recrossing, for a free precursor molecule in 100 Pa of the co-reactant. It's capped where the step or its reverse would outrun the collisions of hard spheres 5 Å across. Where the two bind by over about 90 kJ/mol, most of the precursor can be held as their complex, and reacts more slowly than this. It's the forward rate alone, in the high-pressure limit, so a small molecule at a reactor's pressure can be far slower, and a surface far faster. The rates aren't checked against measurements, and an error of 10 kJ/mol changes one 8-fold at 300 °C. The methods share their entropies, whose error can be tenfold too, and isn't in the spread.", "200 °C": {"log10_of_the_rate_per_s": {"ωB97M-V": 0.0, "PBE0-D3(BJ)": -0.1, "r²SCAN-D4": -0.4, "ωB97M(2)": -0.4, "CCSD(T)": -0.4}, "spread_across_methods_in_powers_of_ten": 0.4, "in_ωB97M-V": {"set_by": "the products' parting", "ΔH_kJ_per_mol": 72, "log10_of_the_prefactor_of_exp(−ΔH/RT)_per_s": 8.0}}, "300 °C": {"log10_of_the_rate_per_s": {"ωB97M-V": 1.4, "PBE0-D3(BJ)": 1.4, "r²SCAN-D4": 1.1, "ωB97M(2)": 1.1, "CCSD(T)": 1.1}, "spread_across_methods_in_powers_of_ten": 0.4, "in_ωB97M-V": {"set_by": "the products' parting", "ΔH_kJ_per_mol": 72, "log10_of_the_prefactor_of_exp(−ΔH/RT)_per_s": 8.0}}, "400 °C": {"log10_of_the_rate_per_s": {"ωB97M-V": 2.5, "PBE0-D3(BJ)": 2.4, "r²SCAN-D4": 2.1, "ωB97M(2)": 2.2, "CCSD(T)": 2.2}, "spread_across_methods_in_powers_of_ten": 0.3, "in_ωB97M-V": {"set_by": "the products' parting", "ΔH_kJ_per_mol": 73, "log10_of_the_prefactor_of_exp(−ΔH/RT)_per_s": 8.1}}}, "species": [{"species": "Sc(OMe)3", "name": "trimethoxoscandium", "formula": "C3H9O3Sc", "spin": "singlet", "starts_relaxed": {"by the learned potential": 32, "by DFT, until clearly higher": 1}, "in_PBE0-D3(BJ)": {"bonds_to_the_centre": [{"ligand": "OMe", "count": 3, "distances_Å": {"Sc–O": 1.87}, "bond_order": 0.89, "relaxed_force_constant_N_per_m": 346, "ligand's_intrinsic_charge_e": -0.48}], "angles_degrees": {"O–Sc–O": [120]}, "centre's_charge_e": {"intrinsic": 1.43, "Bader": 2.1}, "dipole_moment_D": 0.01, "highest_filled_level_eV": -7.2, "orbital_gap_eV": 5.87, "zero_point_energy_kJ_per_mol": 324.3, "entropy_at_298_K_J_per_mol_K": 458, "strongest_harmonic_infrared_bands_[cm⁻¹,km/mol]": [[231, 119], [586, 417], [1214, 1535], [2988, 412], [3049, 298]], "atoms_Å": "Sc 0.000 0.000 0.000; C -1.943 -1.863 -1.827; O -1.117 -1.078 -1.043; H -2.452 -1.264 -2.592; H -1.371 -2.644 -2.343; H -2.711 -2.360 -1.222; C 1.357 2.666 -1.278; O 0.778 1.531 -0.741; H 0.647 3.214 -1.909; H 2.223 2.410 -1.901; H 1.703 3.348 -0.492; C 0.608 -0.818 3.090; O 0.346 -0.459 1.780; H 0.444 -1.891 3.250; H -0.044 -0.275 3.785; H 1.645 -0.591 3.364"}}, {"species": "NH3", "name": "ammonia", "formula": "H3N", "smiles": "N", "spin": "singlet"}, {"species": "Sc(NH2)(OMe)2", "name": "amidodimethoxoscandium", "formula": "C2H8NO2Sc", "spin": "singlet", "starts_relaxed": {"by the learned potential": 32, "by DFT, until clearly higher": 1}, "in_PBE0-D3(BJ)": {"bonds_to_the_centre": [{"ligand": "NH2", "count": 1, "distances_Å": {"Sc–N": 1.994}, "bond_order": 0.94, "relaxed_force_constant_N_per_m": 266, "ligand's_intrinsic_charge_e": -0.47}, {"ligand": "OMe", "count": 2, "distances_Å": {"Sc–O": 1.871}, "bond_order": 0.9, "relaxed_force_constant_N_per_m": 343, "ligand's_intrinsic_charge_e": -0.47}], "angles_degrees": {"N–Sc–O": [117], "O–Sc–O": [126]}, "centre's_charge_e": {"intrinsic": 1.42, "Bader": 2.07}, "dipole_moment_D": 0.43, "highest_filled_level_eV": -6.74, "orbital_gap_eV": 5.49, "zero_point_energy_kJ_per_mol": 280.9, "entropy_at_298_K_J_per_mol_K": 428, "strongest_harmonic_infrared_bands_[cm⁻¹,km/mol]": [[608, 223], [647, 233], [1210, 764], [1237, 231], [2991, 265]], "atoms_Å": "Sc 0.000 0.000 0.000; N 0.953 -0.694 -1.609; H 1.674 -1.403 -1.621; H 0.804 -0.404 -2.566; C -2.261 2.308 -0.364; O -1.291 1.324 -0.283; H -3.230 1.885 -0.655; H -1.993 3.066 -1.110; H -2.397 2.818 0.598; C 0.753 -1.174 2.937; O 0.488 -0.725 1.655; H 1.814 -1.052 3.185; H 0.510 -2.238 3.040; H 0.170 -0.623 3.684"}}, {"species": "MeOH", "name": "methanol", "formula": "CH4O", "smiles": "CO", "spin": "singlet"}], "run_times": ["search over shapes, conformers and spins, with the learned potential OrbMol-v2, 4 runs (4 to 16 atoms): 11 to 77 s each on 4 vCPUs (AMD EPYC).", "PBE0-D3(BJ) relaxations and vibrations, in the DFT code, 2 runs (14 to 16 atoms): 125 to 193 s each on 8 vCPUs (AMD EPYC).", "single points in four functionals, with PBE0's charges and bond orders, in the DFT code, 3 runs (14 to 20 atoms): 71 to 154 s each on 8 vCPUs (AMD EPYC).", "PBE0-D3(BJ) relaxations and vibrations, in the DFT code, 2 runs (4 to 6 atoms): 7 to 16 s each on 4 vCPUs (AMD EPYC).", "single points in four functionals, with PBE0's charges and bond orders, in the DFT code, 2 runs (4 to 6 atoms): 15 to 20 s each on 4 vCPUs (AMD EPYC).", "CCSD(T) in a triple-zeta basis, and MP2 in a quadruple-zeta one, in the DFT code, 3 runs (14 to 20 atoms): 75 to 722 s each on 16 vCPUs (AMD EPYC).", "CCSD(T) in a triple-zeta basis, and MP2 in a quadruple-zeta one, in the DFT code, 2 runs (4 to 6 atoms): 3 to 5 s each on 4 vCPUs (AMD EPYC).", "search for the saddle point, with the learned potential OrbMol-v2 (20 atoms): 702 s on 4 vCPUs (AMD EPYC).", "PBE0-D3(BJ) saddle search and vibrations, in the DFT code (20 atoms): 128 s on 8 vCPUs (AMD EPYC)."]}